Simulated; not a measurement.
{"formula": "RbCuThSe3", "space_group": "Cmcm", "property": "spin–orbit splittings at the band edges", "method": {"name": "r²SCAN with spin–orbit coupling", "program": "dft", "known_error": "In our tests on 11 semiconductors with no atom heavier than tellurium, r²SCAN's split-off energies were typically 5% under the measured ones (in Carrier and Wei, arXiv:cond-mat/0403409), while its gaps are usually too narrow, and its spin splittings have had only one test against measurement (Sakano et al., arXiv:1205.3005)."}, "notes": ["The bands, and so the gap, were made self-consistent with spin–orbit coupling, with no atom moved.", "The crystal has an inversion, which with time reversal keeps every level twofold, so no band's spins are split.", "Coordinates of k are in the reciprocal axes of the conventional cell.", "The remaining notes are on the crystal's structure and ground state.", "r²SCAN+rVV10 puts Cu's and Ag's filled d levels too high, so such a compound's gap is typically 0.6 to 1.1 eV too narrow, and can close."], "structure": {"cell": {"a": 4.206, "b": 14.862, "c": 10.913}, "sites": [["Rb", "4c", 0, 0.2564, 0.25], ["Cu", "4c", 0, 0.5328, 0.25], ["Th", "4a", 0, 0, 0], ["Se", "4c", 0, 0.9369, 0.25], ["Se", "8f", 0, 0.3736, 0.5657]], "relaxed_in": "r²SCAN+rVV10", "starting_structure": "a calculated one from the Open Quantum Materials Database"}, "values": {"r²SCAN_gap_without_the_coupling_eV": 1.96, "r²SCAN_gap_with_the_coupling_eV": 1.94, "valence_top_at": "Γ", "conduction_bottom_at": "zone-boundary point k = (0, 1, 0)", "valence_spin_splitting_meV": 0, "valence_spin_splitting_coefficient_α_eV_Å": 0, "conduction_spin_splitting_meV": 0, "conduction_spin_splitting_coefficient_α_eV_Å": 0}, "ground_state": {"method": "r²SCAN+rVV10", "program": "dft", "energy_above_hull_meV_per_atom": 0, "magnetic_order": "none"}, "notes_on_the_results": {"notes": ["Without the coupling, neither edge is a threefold level that lies clear of the other bands, so no split-off energy is given."]}, "run_times": {"this_property": ["r²SCAN single point, 2 runs (12 atoms): 28 s (48 k-points) and 35 s (120 k-points) on 4 vCPUs (Intel Xeon).", "r²SCAN single point with band energies (12 atoms, 48 k-points, bands at 52 k-points): 13 s on 16 vCPUs (Intel Xeon).", "r²SCAN single point with band energies (12 atoms, 48 k-points, bands at 8 k-points): 37 s on 4 vCPUs (Intel Xeon).", "r²SCAN+SOC single point with band energies (12 atoms, 48 k-points, with a search for the band edges over many further k-points): 17 s on 16 vCPUs (AMD EPYC).", "Together these used 15 vCPU-minutes."]}}